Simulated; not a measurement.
{"subject": "Diffusion of Si along the coincidence interface of Cu(111) with Ti(0001)", "series": ["Solutes and the host's own atoms diffusing along the coincidence interface of Cu(111) with Ti(0001), in which the moving element changes", "Diffusion of Si along interfaces of Cu (fcc), in which the liner or cap changes"], "method": "Plane-wave PAW r²SCAN, at a cutoff of 450 eV, with no spin–orbit coupling, zero-point energy, tunnelling or entropy. The periodic cell has 120 sites and one defect, 8.8 Å from its images. Its size is fixed, as are the atoms at its second interface, 14.7 Å away through the Cu and 9.2 Å on the other side. The perfect crystal's cell has 108 sites, and meshes that are about as dense. A learned potential proposed the defect's forms and the hops between them, some of several atoms at once, from 4.5 Å into the Cu, where heights are negative, to 1.0 Å beyond the interface. The guest wasn't tried on the sites of the Ti or inside that, where it may lie lower. An optimiser of ours then relaxed on r²SCAN's forces the forms that might be lowest, and the forms and saddles of the lowest routes, aiming at 0.03 eV/Å, on 6 k-points and with a Gaussian smearing of 0.25 eV. Those runs had no spin. Hops in which atoms pass from site to site in a ring round the cell were left out. Each relaxed hop was traced from end to end, in steps that move no atom by more than about 1 Å, so a short one may have no points but its ends and its top. No frequencies were calculated. Each energy is a single point on 35 k-points, with a search for lower electronic states, extrapolated from a smearing of 0.15 eV. There the program solves a few k-points and interpolates to the rest, and the search's trials take a coarser mesh. The other methods are such single points on r²SCAN's deciding structures, on 35 k-points, scaled to their own volume of Cu: PBEsol (360 eV, lengths × 0.9964) and RPBE (360 eV, lengths × 1.0269). Lengths, charges and moments are r²SCAN's. A route is a chain of hops that carries Si on without end, at least partly along the named direction, and its migration barrier is its highest point over that defect's lowest form. A guest and its vacancy or extra atom travel together, within about half the cell's width, so routes on which they part are left out. Each activation energy counts from the lowest state in its own cell, so where the interface binds the mover it can have a higher one than the crystal and still carry more. An activation energy adds the cost of forming that defect from the lowest state of Si in the same cell, with the host's atoms taken from or given to the perfect crystal.", "known_errors": "In random cases without a gap, a second search, twice as hard and on another potential, changed the easiest direction's value by 0.03 eV on average (2% of the mean value), and by over 0.1 eV in 4 of 32, and the other direction's by 0.02 eV on average (1% of the mean value), and by over 0.1 eV in 3 of 32. In tests, mostly of metals' grain boundaries, a new search in a cell of about twice the area changed the easiest direction's value by 0.15 eV on average (8% of the mean value), and by over 0.1 eV in 7 of 12, and the other direction's by 0.13 eV on average (6% of the mean value), and by over 0.1 eV in 3 of 11. One ordered boundary or interface at 0 K isn't a real one, which is more disordered and has many routes.", "lab_check": "This sort missed its lab check, of activation energies along wires' interfaces. Differences between liners or caps were off by 0.39 eV, or 128% of their measured size. Real liners and caps are often amorphous, and ours are crystals.", "clean_interface": {"method": "r²SCAN", "surface_cells_of_wire_and_partner": [4, 3], "angle_between_their_shortest_lattice_vectors_deg": 30.0, "wire_strain_percent": 0, "partner_principal_strains_percent": [-0.6, -0.6], "wire_thickness_A": 14.7, "partner_thickness_A": 9.2, "wire_atoms_in_a_full_layer": 12, "wire_atoms_added_at_the_interface": 0, "wires_outer_layers": [{"atoms": 12, "spacing_from_the_partners_first_layer_A": 2.27}], "pairs_across_the_interface": {"Cu-Ti": {"shortest_A": 2.49, "within_3.5_A": {"pairs_per_nm2": 54.2, "mean_A": 2.88}}}, "work_of_separation_J_m2": 3.37, "work_of_parting_one_layer_within_the_wire_J_m2": 2.93, "found_by": "learned potentials' searches over translations and the number of the wire's atoms, with the lowest forms relaxed in r²SCAN. The orientation and termination were chosen, and the interface was kept sharp."}, "doubts": ["Some of these results are doubtful; see the notes after them."], "in_the_perfect_crystal": [{"defect": "Si on a site", "searched": {"PET-MAD": {"starts": 5, "forms": 1}, "r²SCAN": {"forms": 1}}, "forms": [{"form": "A", "Si": {"neighbours_A": {"Cu": [2.52, 2.52, 2.52, 2.52, 2.52, 2.52, 2.52, 2.52, 2.52, 2.52, 2.52, 2.52]}, "next_atom_beyond_those_A": 3.6, "Voronoi_volume_A3": 11.3, "from_the_nearest_Cu_site_A": 0.0, "Bader_charge_e": 0.1}, "over_the_lowest_form_eV": {"r²SCAN": 0.0}}], "lowest_form_over_the_lowest_state_of_Si_here_eV": {"r²SCAN": 0.0, "PBEsol": 0.0, "RPBE": 0.0}}, {"defect": "Si in place of Cu, with one Cu vacancy", "searched": {"PET-MAD": {"starts": 20, "forms": 6, "paths": 10}, "r²SCAN": {"forms": 3, "paths": 2}}, "forms": [{"form": "A", "Si": {"neighbours_A": {"Cu": [2.48, 2.48, 2.48, 2.48, 2.51, 2.52, 2.52, 2.52, 2.52, 2.52, 2.53]}, "next_atom_beyond_those_A": 3.58, "Voronoi_volume_A3": 11.9, "from_the_nearest_Cu_site_A": 0.01, "Bader_charge_e": 0.11}, "emptiest_Cu_site_before_it_was_emptied": {"neighbours_A": {"Cu": [2.53, 2.53, 2.53, 2.53, 2.53, 2.53, 2.53, 2.53, 2.53, 2.53, 2.53, 2.53]}, "next_atom_beyond_those_A": 3.58, "Voronoi_volume_A3": 11.4}, "nearest_atom_to_that_site_now_A": 2.47, "Si_to_that_A": 2.52, "over_the_lowest_form_eV": {"r²SCAN": 0.0}}, {"form": "B", "Si": {"neighbours_A": {"Cu": [2.5, 2.5, 2.5, 2.5, 2.51, 2.51, 2.52, 2.52, 2.53, 2.53, 2.53, 2.53]}, "next_atom_beyond_those_A": 3.6, "Voronoi_volume_A3": 11.3, "from_the_nearest_Cu_site_A": 0.03, "Bader_charge_e": 0.09}, "emptiest_Cu_site_before_it_was_emptied": {"neighbours_A": {"Cu": [2.53, 2.53, 2.53, 2.53, 2.53, 2.53, 2.53, 2.53, 2.53, 2.53, 2.53, 2.53]}, "next_atom_beyond_those_A": 3.58, "Voronoi_volume_A3": 11.4}, "nearest_atom_to_that_site_now_A": 2.49, "Si_to_that_A": 3.54, "over_the_lowest_form_eV": {"r²SCAN": 0.04}}], "lowest_form_over_the_lowest_state_of_Si_here_eV": {"r²SCAN": 1.04, "PBEsol": 1.14, "RPBE": 0.91}, "main_hops": [{"hop": 1, "between_forms": ["A", "A"], "atoms_that_move_A": [["Cu", 2.42]], "Cu_at_the_top": {"neighbours_A": {"Si": [2.29], "Cu": [2.33, 2.35, 2.36, 2.67, 2.67, 2.76, 2.76]}, "next_atom_beyond_those_A": 3.26, "Voronoi_volume_A3": 14.3, "Bader_charge_e": 0.02}, "top_over_its_two_ends_eV": {"r²SCAN": [0.69, 0.69]}, "top_over_the_lowest_form_eV": {"r²SCAN": 0.69}}, {"hop": 2, "between_forms": ["A", "A"], "atoms_that_move_A": [["Si", 2.52]], "Si_at_the_top": {"neighbours_A": {"Cu": [2.28, 2.29, 2.29, 2.29, 2.72, 2.72, 2.72, 2.73]}, "next_atom_beyond_those_A": 3.33, "Voronoi_volume_A3": 14.1, "Bader_charge_e": 0.31}, "top_over_its_two_ends_eV": {"r²SCAN": [0.77, 0.77]}, "top_over_the_lowest_form_eV": {"r²SCAN": 0.77}}], "lowest_route_in_any_direction": {"hops_in_a_repeat": 4, "repeat_A": 2.53, "highest_hop": 2, "migration_barrier_eV": {"r²SCAN": 0.77, "PBEsol": 0.73, "RPBE": 0.65}}}, {"defect": "Si as an interstitial, or on a site beside an interstitial Cu atom", "not_calculated": "The learned potential put this defect's forms, and any routes that it found, over 1 eV above another's."}], "at_the_interface": [{"defect": "Si on a site", "searched": {"PET-MAD": {"starts": 20, "forms": 4}, "r²SCAN": {"forms": 2}}, "forms": [{"form": "A", "Si": {"height_A": -1.09, "neighbours_A": {"Cu": [2.38, 2.38, 2.38, 2.56, 2.56, 2.56, 2.66, 2.66, 2.67], "Ti": [2.74, 2.75, 2.75]}, "next_atom_beyond_those_A": 3.64, "Voronoi_volume_A3": 12.0, "from_the_nearest_Cu_site_A": 0.01}, "over_the_lowest_form_eV": {"r²SCAN": 0.0}}], "lowest_form_over_the_lowest_state_of_Si_here_eV": {"r²SCAN": 0.0, "PBEsol": 0.0, "RPBE": 0.0}}, {"defect": "Si in place of Cu, with one Cu vacancy", "searched": {"PET-MAD": {"starts": 96, "forms": 51, "paths": 123}, "r²SCAN": {"forms": 11, "paths": 12, "further_tops_looked_at": 4}}, "forms": [{"form": "A", "Si": {"height_A": -1.0, "neighbours_A": {"Cu": [2.45, 2.45, 2.47, 2.51, 2.54, 2.58, 2.67, 2.75], "Ti": [2.65, 2.66, 2.97, 2.99]}, "next_atom_beyond_those_A": 3.55, "Voronoi_volume_A3": 12.8, "from_the_nearest_Cu_site_A": 0.4}, "emptiest_Cu_site_before_it_was_emptied": {"height_A": -1.15, "neighbours_A": {"Cu": [2.42, 2.5, 2.53, 2.53, 2.54, 2.54, 2.54, 2.58, 2.64], "Ti": [2.49]}, "next_atom_beyond_those_A": 3.13, "Voronoi_volume_A3": 12.5}, "nearest_atom_to_that_site_now_A": 1.62, "Si_to_that_A": 2.03, "host_atoms_well_off_their_sites": 1, "over_the_lowest_form_eV": {"r²SCAN": 0.0}}, {"form": "B", "Si": {"height_A": -1.15, "neighbours_A": {"Cu": [2.37, 2.42, 2.42, 2.48, 2.49, 2.5, 2.67, 2.67], "Ti": [2.71, 2.71, 2.74]}, "next_atom_beyond_those_A": 3.56, "Voronoi_volume_A3": 12.3, "from_the_nearest_Cu_site_A": 0.28}, "emptiest_Cu_site_before_it_was_emptied": {"height_A": -1.15, "neighbours_A": {"Cu": [2.42, 2.5, 2.53, 2.53, 2.54, 2.54, 2.54, 2.58, 2.64], "Ti": [2.49]}, "next_atom_beyond_those_A": 3.13, "Voronoi_volume_A3": 12.5}, "nearest_atom_to_that_site_now_A": 1.76, "Si_to_that_A": 2.9, "over_the_lowest_form_eV": {"r²SCAN": 0.03}}, {"form": "C", "Si": {"height_A": -1.02, "neighbours_A": {"Cu": [2.43, 2.48, 2.51, 2.52, 2.53, 2.58, 2.6, 2.64], "Ti": [2.62, 2.74, 2.95, 3.09]}, "next_atom_beyond_those_A": 3.56, "Voronoi_volume_A3": 12.8, "from_the_nearest_Cu_site_A": 0.38, "moment_muB": 0.0}, "emptiest_Cu_site_before_it_was_emptied": {"height_A": -1.15, "neighbours_A": {"Cu": [2.42, 2.5, 2.53, 2.53, 2.54, 2.54, 2.54, 2.58, 2.64], "Ti": [2.49]}, "next_atom_beyond_those_A": 3.13, "Voronoi_volume_A3": 12.5}, "nearest_atom_to_that_site_now_A": 1.62, "Si_to_that_A": 2.4, "host_atoms_well_off_their_sites": 1, "over_the_lowest_form_eV": {"r²SCAN": 0.04}}, {"form": "D", "Si": {"height_A": -1.02, "neighbours_A": {"Cu": [2.44, 2.5, 2.5, 2.5, 2.54, 2.56, 2.62, 2.66], "Ti": [2.62, 2.74, 2.96, 3.09]}, "next_atom_beyond_those_A": 3.56, "Voronoi_volume_A3": 12.9, "from_the_nearest_Cu_site_A": 0.38, "moment_muB": 0.0}, "emptiest_Cu_site_before_it_was_emptied": {"height_A": -1.15, "neighbours_A": {"Cu": [2.42, 2.5, 2.53, 2.53, 2.54, 2.54, 2.54, 2.58, 2.64], "Ti": [2.49]}, "next_atom_beyond_those_A": 3.13, "Voronoi_volume_A3": 12.5}, "nearest_atom_to_that_site_now_A": 1.63, "Si_to_that_A": 2.39, "host_atoms_well_off_their_sites": 1, "over_the_lowest_form_eV": {"r²SCAN": 0.05}}, {"form": "E", "Si": {"height_A": -1.12, "neighbours_A": {"Cu": [2.37, 2.43, 2.46, 2.48, 2.54, 2.6, 2.64, 2.66, 2.7], "Ti": [2.63, 2.86, 2.87]}, "next_atom_beyond_those_A": 3.52, "Voronoi_volume_A3": 12.3, "from_the_nearest_Cu_site_A": 0.22}, "emptiest_Cu_site_before_it_was_emptied": {"height_A": -3.23, "neighbours_A": {"Cu": [2.5, 2.51, 2.52, 2.52, 2.52, 2.53, 2.54, 2.54, 2.54, 2.55, 2.58, 2.59]}, "next_atom_beyond_those_A": 3.49, "Voronoi_volume_A3": 11.5}, "nearest_atom_to_that_site_now_A": 2.24, "Si_to_that_A": 4.35, "over_the_lowest_form_eV": {"r²SCAN": 0.72}}], "main_hops": [{"hop": 1, "between_forms": ["E", "C"], "atoms_that_move_A": [["Si", 2.36], ["Cu", 2.26], ["Ti", 0.94]], "Si_at_the_top": {"height_A": -1.24, "neighbours_A": {"Cu": [2.27, 2.28, 2.33, 2.56, 2.58], "Ti": [2.62, 2.72]}, "next_atom_beyond_those_A": 3.21, "Voronoi_volume_A3": 14.5}, "top_over_its_two_ends_eV": {"r²SCAN": [0.36, 1.03]}, "top_over_the_lowest_form_eV": {"r²SCAN": 1.07}}], "lowest_route_along_[-101]": {"hops_in_a_repeat": 9, "repeat_A": {"[-101]": 5.06, "[1-21]": 0.0}, "highest_hop": 1, "migration_barrier_eV": {"r²SCAN": 1.07, "PBEsol": 1.01, "RPBE": 0.81}}, "lowest_route_along_[1-21]": {"hops_in_a_repeat": 9, "repeat_A": {"[-101]": 2.53, "[1-21]": 4.38}, "highest_hop": 1, "migration_barrier_eV": {"r²SCAN": 1.07, "PBEsol": 1.01, "RPBE": 0.81}}}, {"defect": "Si as an interstitial, or on a site beside an interstitial Cu atom", "searched": {"PET-MAD": {"starts": 112, "forms": 30, "paths": 396}, "r²SCAN": {"forms": 2, "paths": 3, "further_tops_looked_at": 6}}, "forms": [{"form": "A", "Si": {"height_A": 0.62, "neighbours_A": {"Cu": [2.26, 2.36, 2.59], "Ti": [2.41, 2.43, 2.5, 2.61, 2.72, 2.74]}, "next_atom_beyond_those_A": 3.03, "Voronoi_volume_A3": 12.5, "from_the_nearest_Cu_site_A": 2.05, "moment_muB": -0.0}, "host_atoms_well_off_their_sites": 1, "over_the_lowest_form_eV": {"r²SCAN": 0.0}}], "main_hops": [{"hop": 1, "between_forms": ["one that isn't listed", "A"], "atoms_that_move_A": [["Si", 2.53], ["Ti", 1.56], ["Ti", 1.31]], "Si_at_the_top": {"height_A": 1.76, "neighbours_A": {"Ti": [2.41, 2.44, 2.46, 2.52, 2.53, 2.62, 2.69], "Cu": [2.94]}, "next_atom_beyond_those_A": 3.05, "Voronoi_volume_A3": 13.9, "moment_muB": 0.01}, "top_over_the_lowest_form_eV": {"r²SCAN": 0.21}}, {"hop": 2, "between_forms": ["one that isn't listed", "one that isn't listed"], "atoms_that_move_A": [["Si", 1.15], ["Ti", 1.14], ["Ti", 1.06]], "Si_at_the_top": {"height_A": 0.43, "neighbours_A": {"Cu": [2.22, 2.31, 2.41], "Ti": [2.39, 2.4, 2.46, 2.66, 2.68]}, "next_atom_beyond_those_A": 2.99, "Voronoi_volume_A3": 12.1, "moment_muB": 0.0}, "top_over_the_lowest_form_eV": {"r²SCAN": 0.27}}, {"hop": 3, "between_forms": ["A", "A"], "atoms_that_move_A": [["Si", 1.15], ["Ti", 1.14], ["Ti", 1.08]], "Si_at_the_top": {"height_A": 0.43, "neighbours_A": {"Cu": [2.21, 2.31, 2.41], "Ti": [2.39, 2.39, 2.46, 2.67, 2.69]}, "next_atom_beyond_those_A": 2.99, "Voronoi_volume_A3": 12.1, "moment_muB": 0.0}, "top_over_its_two_ends_eV": {"r²SCAN": [0.28, 0.28]}, "top_over_the_lowest_form_eV": {"r²SCAN": 0.28}}], "lowest_route_along_[-101]": {"hops_in_a_repeat": 4, "repeat_A": {"[-101]": 5.06, "[1-21]": 0.0}, "highest_hop": 3, "migration_barrier_eV": {"r²SCAN": 0.28, "PBEsol": 0.27, "RPBE": 0.13}}, "lowest_route_along_[1-21]": {"hops_in_a_repeat": 4, "repeat_A": {"[-101]": 2.53, "[1-21]": 4.38}, "highest_hop": 3, "migration_barrier_eV": {"r²SCAN": 0.28, "PBEsol": 0.27, "RPBE": 0.13}}}], "result": {"in the perfect crystal": {"carried_in_r²SCAN_by": "Si in place of Cu, with one Cu vacancy", "activation_energy_eV": {"r²SCAN": 1.82, "PBEsol": 1.87, "RPBE": 1.56}}, "along [-101]": {"carried_in_r²SCAN_by": "Si in place of Cu, with one Cu vacancy", "activation_energy_eV": {"r²SCAN": 1.64, "PBEsol": 1.65, "RPBE": 1.43}}, "along [1-21]": {"carried_in_r²SCAN_by": "Si in place of Cu, with one Cu vacancy", "activation_energy_eV": {"r²SCAN": 1.64, "PBEsol": 1.65, "RPBE": 1.43}}, "segregation_energy_eV_negative_if_bound": {"r²SCAN": -0.41, "PBEsol": -0.37, "RPBE": -0.38}, "easiest_top_over_the_lowest_state_in_the_perfect_crystal_eV": {"r²SCAN": 1.22, "PBEsol": 1.29, "RPBE": 1.05}, "easiest_direction_less_the_perfect_crystal_eV": {"r²SCAN": -0.18, "PBEsol": -0.21, "RPBE": -0.13}, "agreement": "The methods agree on the sign. In r²SCAN, PBEsol and RPBE the activation energy is lower along the interface. They span 0.08 eV, or 38% of the largest.", "with_the_segregation_energy_counted": {"about": "That difference plus the segregation energy is the change in the activation energy of the flux of Si, while it's dilute and in equilibrium with the perfect crystal. A strongly bound one soon fills its sites, and then gains less.", "easiest_direction_less_the_perfect_crystal_eV": {"r²SCAN": -0.59, "PBEsol": -0.58, "RPBE": -0.51}, "agreement": "The methods agree on the sign. In r²SCAN, PBEsol and RPBE that flux has a lower activation energy along the interface. They span 0.08 eV, or 14% of the largest."}, "log10_rates": {"about": "The common logarithm of (kT/h) exp(−E/kT), per second, with that activation energy as E. The prefactor is assumed, and entropies and correlation are left out, so it may be off by a few powers of ten.", "at_100_C": {"easiest direction": {"r²SCAN": -9.3, "PBEsol": -9.4, "RPBE": -6.4, "spread": 3.0}, "perfect crystal": {"r²SCAN": -11.7, "PBEsol": -12.4, "RPBE": -8.2, "spread": 4.2}}, "at_400_C": {"easiest direction": {"r²SCAN": 0.9, "PBEsol": 0.8, "RPBE": 2.4, "spread": 1.6}, "perfect crystal": {"r²SCAN": -0.5, "PBEsol": -0.9, "RPBE": 1.5, "spread": 2.4}}}}, "structures": {"of": "Si in place of Cu, with one Cu vacancy, at the interface, relaxed in r²SCAN", "cell_A": [[7.5846, 4.379, 0.0], [-7.5846, 4.379, 0.0], [0.0, 0.0, 23.9018]], "interface_at_z_A": 11.95, "symbols": "Ti Ti Ti Ti Ti Ti Ti Ti Ti Cu Cu Cu Cu Cu Cu Cu Cu Cu Cu Cu Cu Ti Ti Ti Ti Ti Ti Ti Ti Ti Ti Ti Ti Ti Ti Ti Ti Ti Ti Ti Ti Ti Ti Ti Ti Ti Ti Ti Cu Cu Cu Cu Cu Cu Cu Cu Cu Cu Cu Cu Cu Cu Cu Cu Cu Cu Cu Cu Cu Cu Cu Cu Cu Cu Cu Cu Cu Cu Cu Cu Cu Cu Cu Cu Cu Cu Cu Cu Cu Cu Cu Cu Cu Cu Cu Cu Cu Cu Cu Cu Cu Cu Cu Cu Cu Cu Cu Cu Cu Cu Cu Cu Cu Cu Cu Cu Cu Cu Si", "lowest_form_A": [[1.73, 2.94, 19.98], [-0.8, 1.48, 19.98], [1.73, 0.02, 19.99], [-0.8, 7.32, 19.98], [-3.32, 5.86, 19.98], [-0.8, 4.4, 19.99], [4.26, 7.32, 19.98], [1.73, 5.86, 19.98], [4.26, 4.4, 19.99], [0.47, 2.21, 22.22], [1.73, 0.02, 22.43], [4.26, 0.02, 22.22], [3.0, 2.22, 22.22], [-2.05, 6.59, 22.22], [-0.8, 4.4, 22.43], [1.73, 4.4, 22.22], [0.47, 6.6, 22.22], [3.0, 6.59, 22.22], [4.26, 4.4, 22.43], [6.78, 4.4, 22.22], [5.52, 6.6, 22.22], [2.67, 1.31, 13.16], [0.18, -0.12, 13.17], [0.23, 2.66, 12.3], [1.71, 2.86, 15.22], [-0.71, 1.47, 15.23], [1.81, -0.09, 15.42], [2.6, 1.46, 17.74], [0.07, -0.0, 17.74], [0.07, 2.91, 17.68], [0.14, 5.66, 13.09], [-2.32, 4.22, 13.1], [-2.42, 7.27, 13.07], [-0.78, 7.21, 15.33], [-3.21, 5.8, 15.33], [-0.68, 4.23, 15.26], [0.06, 5.81, 17.74], [-2.44, 4.37, 17.74], [-2.46, 7.3, 17.77], [5.15, 5.76, 13.1], [2.65, 4.31, 13.1], [2.6, 7.29, 13.06], [4.27, 7.25, 15.33], [1.8, 5.83, 15.33], [4.34, 4.28, 15.34], [5.13, 5.82, 17.74], [2.61, 4.37, 17.74], [2.6, 7.3, 17.76], [1.7, 1.55, 0.49], [0.46, 3.72, 0.5], [-2.1, 3.72, 0.5], [-0.82, 1.54, 0.46], [2.95, 0.85, 2.55], [1.68, 3.04, 2.58], [-0.85, 3.04, 2.56], [0.41, 0.86, 2.56], [4.19, 0.17, 4.62], [2.92, 2.35, 4.64], [0.39, 2.36, 4.65], [1.66, 0.17, 4.63], [-2.14, 3.86, 6.68], [-0.88, 1.67, 6.75], [1.63, 1.67, 6.74], [0.37, 3.87, 6.71], [-0.88, 3.17, 8.81], [0.35, 1.0, 8.89], [2.86, 1.0, 8.81], [1.59, 3.2, 8.8], [4.01, 0.3, 10.9], [2.81, 2.55, 10.9], [-0.82, 5.93, 0.49], [-2.07, 8.1, 0.5], [-4.63, 8.1, 0.5], [-3.35, 5.92, 0.45], [0.42, 5.24, 2.55], [-0.85, 7.42, 2.57], [-3.38, 7.42, 2.55], [-2.11, 5.23, 2.55], [1.65, 4.55, 4.63], [0.39, 6.74, 4.63], [-2.14, 6.74, 4.62], [-0.86, 4.55, 4.62], [-4.7, 8.23, 6.68], [-3.43, 6.04, 6.7], [-0.9, 6.06, 6.68], [-2.16, 8.24, 6.69], [-3.46, 7.55, 8.75], [-2.19, 5.33, 8.73], [0.34, 5.4, 8.76], [-0.91, 7.58, 8.74], [-2.17, 6.79, 10.7], [-0.94, 4.7, 10.85], [1.52, 4.71, 10.85], [0.38, 6.99, 10.89], [4.23, 5.93, 0.49], [2.99, 8.1, 0.5], [0.42, 8.1, 0.5], [1.7, 5.92, 0.45], [5.47, 5.23, 2.55], [4.21, 7.42, 2.57], [1.68, 7.42, 2.55], [2.94, 5.23, 2.55], [6.71, 4.55, 4.64], [5.46, 6.73, 4.64], [2.92, 6.74, 4.62], [4.18, 4.54, 4.62], [0.38, 8.26, 6.71], [1.63, 6.07, 6.69], [4.16, 6.04, 6.68], [2.9, 8.25, 6.69], [1.62, 7.58, 8.77], [2.87, 5.33, 8.72], [5.4, 5.37, 8.78], [4.17, 7.55, 8.72], [2.93, 6.76, 10.7], [4.14, 4.62, 10.88], [6.6, 4.74, 10.93], [5.41, 6.95, 10.85], [1.56, 0.38, 10.95]], "top_of_the_easiest_route_A": [[1.73, 2.94, 19.98], [-0.8, 1.48, 19.98], [1.73, 0.02, 19.99], [-0.8, 7.32, 19.98], [-3.32, 5.86, 19.98], [-0.8, 4.4, 19.99], [4.26, 7.32, 19.98], [1.73, 5.86, 19.98], [4.26, 4.4, 19.99], [0.47, 2.21, 22.22], [1.73, 0.02, 22.43], [4.26, 0.02, 22.22], [3.0, 2.22, 22.22], [-2.05, 6.59, 22.22], [-0.8, 4.4, 22.43], [1.73, 4.4, 22.22], [0.47, 6.6, 22.22], [3.0, 6.59, 22.22], [4.26, 4.4, 22.43], [6.78, 4.4, 22.22], [5.52, 6.6, 22.22], [2.78, 1.47, 12.95], [0.21, -0.02, 13.16], [0.07, 2.86, 12.85], [1.74, 2.86, 15.23], [-0.77, 1.49, 15.28], [1.87, 0.04, 15.34], [2.61, 1.47, 17.73], [0.1, 0.02, 17.74], [0.07, 2.93, 17.72], [0.15, 5.76, 13.08], [-2.35, 4.34, 13.12], [-2.32, 7.38, 13.12], [-0.72, 7.26, 15.35], [-3.26, 5.86, 15.3], [-0.66, 4.34, 15.3], [0.07, 5.83, 17.75], [-2.43, 4.4, 17.73], [-2.45, 7.32, 17.76], [5.1, 5.78, 13.09], [2.63, 4.38, 13.12], [2.68, 7.36, 13.11], [4.32, 7.27, 15.35], [1.8, 5.89, 15.33], [4.32, 4.36, 15.36], [5.12, 5.83, 17.75], [2.6, 4.38, 17.73], [2.6, 7.33, 17.75], [1.69, 1.52, 0.49], [0.45, 3.68, 0.5], [-2.12, 3.68, 0.49], [-0.84, 1.5, 0.45], [2.92, 0.78, 2.55], [1.66, 2.97, 2.56], [-0.87, 2.97, 2.55], [0.39, 0.78, 2.55], [4.15, 0.06, 4.63], [2.88, 2.25, 4.62], [0.36, 2.25, 4.62], [1.62, 0.06, 4.63], [-2.19, 3.72, 6.68], [-0.92, 1.53, 6.74], [1.59, 1.52, 6.69], [0.32, 3.74, 6.64], [-0.94, 3.01, 8.77], [0.3, 0.84, 8.9], [2.8, 0.84, 8.84], [1.56, 3.07, 8.64], [1.57, -0.14, 10.93], [3.98, 0.01, 10.88], [4.08, 3.0, 8.76], [-0.84, 5.9, 0.49], [-2.08, 8.06, 0.5], [-4.64, 8.06, 0.49], [-3.37, 5.88, 0.45], [0.39, 5.16, 2.54], [-0.87, 7.35, 2.57], [-3.4, 7.35, 2.54], [-2.14, 5.16, 2.54], [1.62, 4.45, 4.6], [0.36, 6.64, 4.62], [-2.18, 6.63, 4.62], [-0.91, 4.45, 4.6], [-4.72, 8.11, 6.64], [-3.48, 5.91, 6.71], [-0.95, 5.93, 6.67], [-2.21, 8.11, 6.69], [-2.24, 5.17, 8.74], [0.27, 5.23, 8.71], [-1.0, 7.42, 8.77], [-2.34, 6.51, 10.81], [-1.0, 4.49, 10.86], [1.42, 4.44, 10.81], [0.22, 6.69, 10.79], [4.22, 5.9, 0.49], [2.98, 8.06, 0.5], [0.41, 8.06, 0.49], [1.69, 5.88, 0.45], [5.45, 5.16, 2.55], [4.19, 7.35, 2.57], [1.66, 7.35, 2.55], [2.92, 5.16, 2.54], [6.68, 4.45, 4.64], [5.43, 6.63, 4.63], [2.89, 6.63, 4.62], [4.16, 4.45, 4.61], [0.32, 8.11, 6.73], [1.59, 5.92, 6.67], [4.13, 5.92, 6.68], [2.86, 8.11, 6.71], [1.58, 7.37, 8.76], [2.84, 5.17, 8.72], [5.34, 5.2, 8.8], [4.09, 7.39, 8.76], [2.86, 6.44, 10.81], [4.05, 4.3, 10.91], [6.5, 4.47, 10.95], [5.41, 6.74, 10.82], [1.57, 2.11, 10.71]]}, "notes_on_the_results": {"doubts": ["For Si in place of Cu, with one Cu vacancy, at the interface: in this narrow cell it can travel through its periodic image, by a closed row of displaced atoms or by leaving a part of itself behind, which is no lone defect's route. Such forms, and the hops whose proposed paths do so, were set aside. ", "For Si in place of Cu, with one Cu vacancy, at the interface: in its lowest form the two sides have sheared by 0.4 Å, which one defect couldn't do to a wide interface, so its energy depends on the cell's coverage.", "For Si as an interstitial, or on a site beside an interstitial Cu atom, at the interface: in this narrow cell its displaced atoms can form a row that closes on its own image, which is no lone defect. Such forms were set aside, with the hops whose proposed paths pass them, though one such form lies 0.80 eV lower in r²SCAN, at the relaxations' settings. ", "For Si as an interstitial, or on a site beside an interstitial Cu atom, at the interface: it probably lies lower just beyond the searched zone, so it may not stay at the interface."]}, "run_times": ["search for forms and paths on the learned potential PET-MAD, 33 runs (107 to 121 atoms): 2 to 3,763 s each on 8 vCPUs (AMD EPYC, Intel Xeon).", "search for forms and paths on the learned potential PET-MAD, 5 runs (119 to 121 atoms): 44 to 1,946 s each on 16 vCPUs (AMD EPYC).", "force constants on the learned potential PET-MAD, from which DFT's optimiser starts, 25 runs (119 to 121 atoms): 38 to 141 s each on 8 vCPUs (AMD EPYC, Intel Xeon).", "r²SCAN relaxations of forms, paths and saddles in the DFT code, 33 runs (119 to 121 atoms): 13 to 154 s each on one H100.", "r²SCAN single point, with a search for lower electronic states, in the DFT code, 11 runs (119 to 121 atoms): 54 to 167 s each on one H100.", "PBEsol stresses of the perfect crystal, for its lattice, in the DFT code (1 atoms): 4 s on 16 vCPUs (AMD EPYC).", "PBEsol single point, with a search for lower electronic states, in the DFT code, 7 runs (119 to 121 atoms): 23 to 32 s each on one H100.", "RPBE stresses of the perfect crystal, for its lattice, in the DFT code (1 atoms): 5 s on 16 vCPUs (AMD EPYC).", "RPBE single point, with a search for lower electronic states, in the DFT code, 7 runs (119 to 121 atoms): 26 to 36 s each on one H100.", "r²SCAN single point, with a search for lower electronic states, in the DFT code, 6 runs (107 to 120 atoms): 30 to 58 s each on one H200.", "PBEsol single point, with a search for lower electronic states, in the DFT code (120 atoms): 21 s on one H200.", "RPBE single point, with a search for lower electronic states, in the DFT code (120 atoms): 23 s on one H200.", "r²SCAN relaxations of forms, paths and saddles in the DFT code, 5 runs (107 to 108 atoms): 242 to 568 s each on 8 vCPUs (AMD EPYC, Intel Xeon).", "PBEsol single point, with a search for lower electronic states, in the DFT code, 5 runs (107 to 108 atoms): 311 to 605 s each on 8 vCPUs (AMD EPYC, Intel Xeon).", "RPBE single point, with a search for lower electronic states, in the DFT code, 5 runs (107 to 108 atoms): 339 to 707 s each on 8 vCPUs (AMD EPYC, Intel Xeon).", "r²SCAN single point, with a search for lower electronic states, in the DFT code (108 atoms): 371 s on 16 vCPUs (AMD EPYC)."]}